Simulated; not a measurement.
{"formula": "C7H7CaNO6", "space_group": "C2/c", "property": "Seebeck coefficient against doping and temperature", "of": {"carriers": "holes"}, "method": {"name": "Boltzmann equation at a constant relaxation time, on r²SCAN's bands with spin–orbit coupling and without rVV10", "program": "The DFT code and BoltzTraP2 26.3.1", "known_error": "In our only tests with gaps over 1 eV in r²SCAN, on three oxides and TiCoSb, whose gaps reach 2.2 eV, it fell short of all 14 measured coefficients, typically by a third."}, "notes": ["BoltzTraP2 interpolated the bands from 75 k-points that symmetry leaves distinct, and misses further points near the edges by about 2 meV.", "Each mass is that of one parabolic band with as many holes and the same conductivity or Seebeck coefficient.", "While one sign of carrier conducts, the coefficient depends on how the relaxation time changes with energy, and not on its length. The second set of values has scattering in proportion to the density of states, which in doped crystals missed measurements by more, nearly always falling short, and sometimes had the wrong sign.", "Doping only moves the Fermi level in the static crystal's bands, which is crude at 10²¹ per cm³. Phonon drag and polarons are left out, and whether the crystal can be so doped or so heated isn't calculated.", "The remaining notes are on the crystal's structure and ground state.", "The gap in r²SCAN+rVV10 is typically 20 to 30% too narrow, by our tests."], "caution": "Some of these results are doubtful; see the notes after them.", "values": {"net_doping_per_cm3": [1e+18, 1e+19, 1e+20, 1e+21], "seebeck_coefficient_microvolt_per_K": {"300 K": [737, 539, 340, 142], "600 K": [799, 601, 402, 204], "900 K": [842, 644, 446, 248]}, "seebeck_coefficient_with_scattering_by_density_of_states_microvolt_per_K": {"300 K": [704, 505, 307, 110], "600 K": [773, 575, 376, 177], "900 K": [821, 623, 424, 227]}, "seebeck_coefficient_by_axis_microvolt_per_K": {"best conducting": {"300 K": [748, 550, 351, 152], "600 K": [804, 605, 407, 207], "900 K": [844, 646, 448, 250]}, "second": {"300 K": [716, 517, 319, 120], "600 K": [785, 586, 388, 190], "900 K": [827, 629, 430, 232]}, "third": {"300 K": [740, 542, 345, 164], "600 K": [848, 650, 452, 260], "900 K": [920, 722, 524, 330]}}, "conductivity_over_relaxation_time_1e18_per_ohm_m_s": {"300 K": [0.0042, 0.042, 0.41, 3.4], "600 K": [0.0019, 0.019, 0.19, 1.7], "900 K": [0.0012, 0.012, 0.12, 1.1]}, "conductivity_over_relaxation_time_by_axis_1e18_per_ohm_m_s": {"best conducting": {"300 K": [0.0081, 0.081, 0.8, 7.0], "600 K": [0.0039, 0.039, 0.39, 3.5], "900 K": [0.0024, 0.024, 0.24, 2.2]}, "second": {"300 K": [0.0042, 0.042, 0.41, 3.1], "600 K": [0.0017, 0.017, 0.17, 1.4], "900 K": [0.00095, 0.0095, 0.094, 0.86]}, "third": {"300 K": [0.0003, 0.0029, 0.029, 0.23], "600 K": [0.00017, 0.0017, 0.017, 0.15], "900 K": [0.00014, 0.0014, 0.014, 0.13]}}, "fermi_level_below_the_valence_band_top_eV": {"300 K": [-0.17, -0.11, -0.05, 0.01], "600 K": [-0.41, -0.29, -0.17, -0.05], "900 K": [-0.66, -0.48, -0.3, -0.12]}, "conductivity_mass_in_electron_masses": {"300 K": [6.7, 6.7, 6.8, 8.2], "600 K": [15, 15, 15, 17], "900 K": [24, 24, 24, 26]}, "seebeck_mass_in_electron_masses": {"300 K": [6.6, 6.6, 6.5, 5.7], "600 K": [5.3, 5.3, 5.3, 5.0], "900 K": [5.0, 5.0, 5.0, 4.8]}, "highest_power_factor_over_relaxation_time_1e10_W_per_m_K2_s": {"300 K": 7.8, "600 K": 7.1, "900 K": 6.6}, "doping_at_that_power_factor_per_cm3": {"300 K": 5e+20, "600 K": 1e+21, "900 K": 1e+21}, "seebeck_coefficient_at_that_power_factor_microvolt_per_K": {"300 K": 195, "600 K": 204, "900 K": 248}, "gap_of_these_bands_eV": 3.89}, "structure": {"cell": {"a": 10.224, "b": 12.604, "c": 7.235, "beta": 107.01}, "sites": [["Ca", "4e", 0, 0.1556, 0.25], ["C", "4e", 0, 0.5749, 0.25], ["C", "8f", 0.1075, 0.4084, 0.2322], ["C", "8f", 0.1146, 0.4813, 0.7382], ["C", "8f", 0.2446, 0.4286, 0.7324], ["O", "8f", 0.0657, 0.1745, 0.5824], ["O", "8f", 0.1553, 0.0128, 0.2698], ["O", "8f", 0.248, 0.1713, 0.2683], ["N", "4e", 0, 0.3537, 0.25], ["H", "4e", 0, 0.661, 0.25], ["H", "8f", 0.0951, 0.1115, 0.6629], ["H", "8f", 0.1281, 0.2321, 0.6432], ["H", "8f", 0.1913, 0.3622, 0.2118]], "relaxed_in": "r²SCAN+rVV10", "starting_structure": "a measured one from the Crystallography Open Database"}, "ground_state": {"method": "r²SCAN+rVV10", "program": "dft", "energy_above_hull_meV_per_atom": 149, "magnetic_order": "none"}, "notes_on_the_results": {"notes": ["The holes are so heavy that they may hop rather than move in bands, which the calculation assumes.", "The bands have a gap of 3.89 eV, against a gap of 3.89 eV without spin–orbit coupling.", "Within 0.3 eV of their top, the valence bands have maxima at the zone-boundary point k = (0.5, 0.5, 0) (2 valleys), at the zone-boundary point k = (0.5, 0.5, 0) (one valley, 0.07 eV lower), at a point near k = (0.5, 0, −0.17) (2 valleys, shared by 2 bands, 0.11 eV lower), at a point near k = (0.21, 0, 0.02) (2 valleys, 0.23 eV lower) and further off at other points. Here k is in the reciprocal axes of the conventional cell. Valleys with a barrier of under 15 meV between them count as one.", "The values without an axis are for grains of all orientations side by side. In so low a symmetry the axes are the conductivity's principal ones, which are found anew at each doping and temperature. It can conduct under 5% as well along the third as it does at best, so the coefficient there is of little use.", "The highest power factor is sought among the dopings of 10¹⁷ to 10²¹ per cm³ that give the coefficient the carriers' own sign, and leave the Fermi level within 0.5 eV of the gap. At 600 and 900 K it is still rising at one of those limits.", "The remaining notes are on the crystal's structure and ground state.", "Its volume ends 5% smaller than in the measured structure from which it began. The calculation leaves out thermal and zero-point expansion.", "The crystal's relaxation began in space group Cc with 44 atoms in the primitive cell, and ended within 0.03 Å of the higher symmetry of space group C2/c."]}, "run_times": {"this_property": ["r²SCAN single point (44 atoms, 24 k-points): 23 s on 4 vCPUs (AMD EPYC).", "r²SCAN single point (44 atoms, 96 k-points): 23 s on 16 vCPUs (AMD EPYC).", "r²SCAN single point with band energies, 3 runs (44 atoms, 24 k-points): from 12 s (bands at 10 k-points) to 27 s (bands at 61 k-points) on 16 vCPUs (AMD EPYC), summing to 58 s.", "r²SCAN+SOC single point with band energies, 2 runs (44 atoms, 24 k-points): 97 s (bands at 33 k-points) and 2.1 min (bands at 78 k-points) on 16 vCPUs (Intel Xeon).", "BoltzTraP2, band interpolation and Boltzmann transport (44 atoms, 22 bands, 75 irreducible k-points): 6 s on 4 vCPUs (AMD EPYC).", "BoltzTraP2, band interpolation and search for valleys (44 atoms, 22 bands, 75 irreducible k-points): 2 s on 4 vCPUs (AMD EPYC).", "Together these used 83 vCPU-minutes."]}}